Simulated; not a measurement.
{"subject": "Segregation of S in place of Si to the Σ11 (113)[1-10] symmetric tilt boundary of NiSi2 (fluorite)", "series": ["Guests in place of Si at the Σ11 (113)[1-10] symmetric tilt boundary of NiSi2 (fluorite), in which the guest changes", "S in place of Si at the grain boundaries of NiSi2 (fluorite), in which the boundary changes"], "method": "Plane-wave PAW r²SCAN, at a cutoff of 480 eV, with no spin–orbit coupling, zero-point energy or entropy. The periodic cell has 126 sites and one guest for every 0.72 nm² of the boundary, 8.5 Å from its images. Its size is fixed, and its second boundary, whose atoms are held, is 11.7 Å away. The learned potential PET-MAD proposed forms at the boundary from 41 starts. r²SCAN relaxed 5 of those forms, mostly the likeliest to be lowest. The perfect crystal, in a cell of 96 sites, was searched likewise. Throughout, the perfect crystal included, the guest replaces one Si atom. It may prefer another sort of site, which isn't compared here. A guest beside a vacancy wasn't tried, and a large one may lie lower there. Relaxations ran to 0.015 eV/Å, looser than the program's default, on 5 k-points with a Gaussian smearing of 0.25 eV. Each energy is a single point on 35 k-points, at a smearing of 0.15 eV, with a search for lower electronic states, extrapolated to no smearing. In those the program solves a few k-points and interpolates to the rest, which isn't its default, and the search's trials take a coarser mesh. The other cells' meshes are about as dense. The other methods are such single points on r²SCAN's lowest structures, scaled to their own volume of NiSi2: PBEsol (360 eV, lengths × 1.0007) and RPBE (360 eV, lengths × 1.0174). Neighbours are an element's atoms up to 1.25 times as far as its nearest. A Bader charge is left out where the program warned that the basins are ill-defined. A segregation energy is a form's energy less that of the guest's lowest form in the perfect crystal, so a negative one means that the boundary binds it. Whether the guest would dissolve or precipitate isn't tested.", "known_errors": "In our tests on 6 cases in conducting compounds, twice the area moved the lowest segregation energy by 0.03 eV on average (3% of the mean size, and at most 0.05 eV), and the change in the work of separation by 0.02 eV on average (2% of the mean size, and at most 0.03 eV). Harder searches on other potentials found a form over 0.05 eV lower, in the bulk or at the boundary, in 1 of 20 random cases, and on the faces in 1 of 20. The wider cells were of NiAl, RuAl and TiN, the searches were in those, ZrN and TaN, and neither had a silicide or an antisite. ", "lab_check": "Too few measurements could be compared to pass or fail our segregation energies in conducting compounds. Against the only one, a loosely measured free energy in NiAl, r²SCAN bound the guest too strongly, by 438% of the measured size.", "clean_boundary": {"method": "r²SCAN", "crystal": "fluorite", "sigma": 11, "disorientation_deg": 50.48, "energy_J_m2": 0.734, "excess_volume_A": 0.31, "work_of_separation_J_m2": 2.15, "roomiest_hole_radius_A": 2.31, "roomiest_hole_radius_in_the_bulk_A": 2.33, "repeat_in_coincidence_cells": 1, "found_by": "A search of 2,707 trials on interatomic potentials, ranked by the learned PET-MAD, varied the grains' slide, the boundary's number of atoms and its repeat, at the crystal's composition. r²SCAN relaxed the lowest candidates, and this is the lowest of those that ended soundly, or the simplest that ties with it."}, "in_the_perfect_crystal": [{"form": "in place of Si", "r²SCAN": {"site_without_the_guest": {"neighbours": "4 Ni at a mean 2.33 Å and 6 Si at a mean 2.69 Å", "Voronoi_volume_A3": 14.0}, "guest_to_neighbours_A": {"Ni": [2.35, 2.35, 2.36, 2.36], "Si": [2.76, 2.77, 2.77, 2.77, 2.77, 2.78]}, "guest_Voronoi_volume_A3": 14.9, "largest_move_of_the_host_A": 0.08, "guest_Bader_charge_e": -0.58}}], "at_the_boundary": [{"form": "in place of Si, on the plane (the roomiest site)", "such_places_per_nm2": 4.16, "r²SCAN": {"site_without_the_guest": {"neighbours": "3 Ni at a mean 2.36 Å and 4 Si at a mean 2.48 Å", "Voronoi_volume_A3": 15.3}, "guest_off_that_site_A": 0.55, "guest_to_neighbours_A": {"Si": [2.13], "Ni": [2.21, 2.21]}, "guest_Voronoi_volume_A3": 16.2, "largest_move_of_the_host_A": 0.28, "guest_Bader_charge_e": -0.98, "segregation_energy_eV": -1.67}}, {"form": "in place of Si, on the plane", "such_places_per_nm2": 4.16, "r²SCAN": {"site_without_the_guest": {"neighbours": "3 Ni at a mean 2.38 Å and 4 Si at a mean 2.54 Å", "Voronoi_volume_A3": 14.8}, "guest_off_that_site_A": 0.56, "guest_to_neighbours_A": {"Si": [2.23, 2.24], "Ni": [2.26, 2.26]}, "guest_Voronoi_volume_A3": 15.9, "largest_move_of_the_host_A": 0.24, "guest_Bader_charge_e": -1.1, "segregation_energy_eV": -1.27}}, {"form": "in place of Si, 3.1 Å from the plane", "such_places_per_nm2": 8.31, "r²SCAN": {"site_without_the_guest": {"neighbours": "4 Ni at a mean 2.32 Å and 5 Si at a mean 2.70 Å", "Voronoi_volume_A3": 14.5}, "guest_to_neighbours_A": {"Ni": [2.22, 2.28, 2.35, 2.41], "Si": [2.66, 2.71, 2.76, 2.86, 2.97, 3.32]}, "guest_Voronoi_volume_A3": 15.1, "largest_move_of_the_host_A": 0.1, "guest_Bader_charge_e": -0.61, "segregation_energy_eV": -0.5}}, {"form": "in place of Si, 1.3 Å from the plane", "such_places_per_nm2": 8.31, "r²SCAN": {"site_without_the_guest": {"neighbours": "4 Ni at a mean 2.37 Å and 6 Si at a mean 2.77 Å", "Voronoi_volume_A3": 14.8}, "guest_to_neighbours_A": {"Ni": [2.33, 2.36, 2.39, 2.39], "Si": [2.65, 2.75, 2.83, 2.84, 2.92, 3.23]}, "guest_Voronoi_volume_A3": 15.5, "largest_move_of_the_host_A": 0.16, "guest_Bader_charge_e": -0.62, "segregation_energy_eV": -0.32}}, {"form": "in place of Si, 1.4 Å from the plane (the tightest site)", "such_places_per_nm2": 8.31, "r²SCAN": {"site_without_the_guest": {"neighbours": "4 Ni at a mean 2.35 Å and 6 Si at a mean 2.70 Å", "Voronoi_volume_A3": 14.1}, "guest_off_that_site_A": 0.85, "guest_to_neighbours_A": {"Si": [2.19, 2.57], "Ni": [2.23, 2.38, 2.45]}, "guest_Voronoi_volume_A3": 15.9, "largest_move_of_the_host_A": 0.57, "segregation_energy_eV": -0.02}}], "lowest_form": {"segregation_energy_eV": {"r²SCAN": -1.67, "PBEsol": -1.4, "RPBE": -1.37}, "agreement": "The methods agree on the sign. In r²SCAN, PBEsol and RPBE the boundary binds the guest. They span 0.30 eV, or 18% of the largest."}, "cohesion": {"method": "The cell is parted at the weakest cut that was found for the clean boundary (others may be as weak) by 13 Å of vacuum, with a dipole correction, and relaxed. The change in the work of separation is the guest's energy on the faces less that in its lowest form at the boundary (Rice and Wang's measure), so a positive one strengthens it and a negative one embrittles it. This is ideal brittle parting, with no plasticity, and it matters only as far as the guest gathers there. r²SCAN relaxed 5 of the potential's forms on the faces.", "lab_check": "Too few measurements could be compared to pass or fail our changes to cohesion in conducting compounds. r²SCAN had the right sign for 0 of 2 guests that mechanical tests find to strengthen NiAl's boundaries, or for 2 of 2 with the guest left where the cut finds it. No other compound was checked.", "with_the_guest_in_its_lowest_form_on_or_just_under_either_face": {"form": "1.1 Å beyond the outermost plane of a face that ends in Ni and Si, with one Si site left empty 2.7 Å away", "r²SCAN": {"site_without_the_guest": {"neighbours": "2 Ni at a mean 2.34 Å and 3 Si at a mean 2.60 Å"}, "guest_off_that_site_A": 2.69, "guest_to_neighbours_A": {"Si": [2.14, 2.19]}, "largest_move_of_the_host_A": 0.31, "guest_Bader_charge_e": -1.3, "change_in_work_function_eV": -0.08, "segregation_energy_eV": -2.55}, "change_in_work_of_separation_eV_per_guest": {"r²SCAN": -0.88, "PBEsol": -0.63, "RPBE": -0.99}, "at_this_coverage": {"r²SCAN": {"J_m2": -0.2, "percent_of_the_clean_work": -9.1}}, "agreement": "The methods agree on the sign. In r²SCAN, PBEsol and RPBE it lowers the work of separation of the boundary. They span 0.36 eV, or 36% of the largest."}, "with_the_guest_left_where_that_cut_finds_it": {"form": "in place of Si, in the outermost plane of a face that ends in Ni and Si", "r²SCAN": {"site_without_the_guest": {"neighbours": "2 Ni at a mean 2.37 Å and 3 Si at a mean 2.57 Å"}, "guest_to_neighbours_A": {"Ni": [2.2, 2.29], "Si": [2.39, 2.88, 2.94]}, "largest_move_of_the_host_A": 0.2, "guest_Bader_charge_e": -0.75, "change_in_work_function_eV": -0.14, "segregation_energy_eV": -1.97}, "change_in_work_of_separation_eV_per_guest": {"r²SCAN": -0.3, "PBEsol": -0.31, "RPBE": -0.35}, "at_this_coverage": {"r²SCAN": {"J_m2": -0.07, "percent_of_the_clean_work": -3.1}}, "agreement": "The methods agree on the sign. In r²SCAN, PBEsol and RPBE it lowers the work of this parting, which isn't the easiest. They span 0.05 eV, or 14% of the largest."}}, "structure": {"about": "The lowest form at the boundary, relaxed in r²SCAN, in Å, from the guest outwards. The boundary is normal to z.", "cell": [[5.713, -6.316, 0.0], [5.713, 6.316, 0.0], [0.0, 0.0, 23.364]], "atoms": "S 0.00 0.00 0.00; Si 1.66 -1.33 0.00; Ni -1.01 -0.63 -1.86; Ni -1.01 -0.64 1.86; Si -2.40 -1.18 0.00; Si -1.00 1.73 2.06; Si -1.00 1.73 -2.06; Ni -0.95 3.03 0.00; Si 0.88 -0.11 -3.08; Si 0.88 -0.11 3.08; Si -0.89 -2.95 -1.32; Si -0.89 -2.95 1.32; Si 3.40 0.41 0.00; Ni 2.75 -0.63 -1.95; Ni 2.75 -0.63 1.95; Ni 1.05 -3.58 0.00; Si 0.98 3.40 1.31; Si 0.98 3.40 -1.31; Si 2.81 1.69 2.09; Si 2.81 1.70 -2.09; Ni 2.92 2.79 0.00; Ni 0.90 2.24 -3.35; Ni 0.90 2.23 3.35; Si -2.90 -0.10 -3.00; Si -2.90 -0.10 3.00; Si -4.20 0.37 0.00; Si -1.00 -1.80 -3.81; Si -1.00 -1.80 3.81; Si 2.93 -2.93 -1.37; Si 2.93 -2.93 1.38; Ni -2.93 2.25 3.38; Ni -2.93 2.25 -3.38; Si 2.79 -1.80 -3.87; Si 2.79 -1.80 3.88; Si 0.92 -4.64 -2.10; Si 0.92 -4.64 2.11; Ni -4.86 -0.65 -1.94; Ni -4.86 -0.65 1.94; Si -0.45 5.27 0.00; Ni -1.01 -4.08 -3.35; Ni 0.88 -1.27 -5.15; Ni -1.01 -4.08 3.35; Ni 0.88 -1.27 5.15; Si -1.01 2.78 -4.55; Si -1.01 2.78 4.55; Si 0.90 1.04 -5.35; Si 0.90 1.04 5.36; Si 4.69 -0.12 -3.05; Si 4.69 -0.12 3.06; Si 0.89 -3.53 -4.58; Si 0.89 -3.53 4.58; Si 0.90 4.50 -3.86; Si 0.90 4.50 3.86; Ni -2.90 -1.26 -5.10; Ni -2.90 -1.26 5.10; Si 2.80 2.79 -4.56; Si 2.80 2.79 4.56; Si -2.90 1.04 -5.35; Si -2.90 1.04 5.35; Si -1.02 -0.70 -6.33; Si -1.02 -0.70 6.33; Ni -1.00 1.61 -6.53; Ni -1.00 1.61 6.54; Si 2.79 -0.70 -6.33; Si 2.79 -0.70 6.33; Si 4.71 1.03 -5.35; Si 4.72 1.03 5.35; Ni -1.02 5.04 5.14; Ni -1.02 5.04 -5.14; Ni 2.81 1.61 -6.53; Ni 2.81 1.61 6.53; Si 0.88 -2.46 -7.11; Si 0.88 -2.46 7.11; Si -4.81 -0.70 -6.31; Si -4.82 -0.71 6.31; Si -2.92 -2.45 -7.09; Si -2.92 -2.45 7.09; Ni 0.90 -4.72 -6.55; Ni 0.90 -4.72 6.55; Si -1.02 3.86 -7.11; Si -1.02 3.86 7.11; Si 0.90 2.14 -7.81; Si 0.90 2.14 7.82; Ni -1.03 -1.91 -8.33; Si -2.91 2.14 -7.82; Ni -1.03 -1.91 8.33; Si -2.91 2.14 7.82; Si -0.98 0.45 -8.62; Si -0.98 0.44 8.62; Si -1.01 -4.18 -7.82; Si -1.01 -4.18 7.82; Ni 2.78 -1.91 -8.33; Ni 2.78 -1.90 8.33; Si 2.83 0.45 -8.62; Si 2.83 0.45 8.62; Ni 0.89 4.41 -8.32; Ni 0.89 4.41 8.32; Si 0.86 -1.36 9.59; Si 0.86 -1.37 -9.59; Ni 0.95 0.97 -9.74; Ni 0.95 0.97 9.74; Si -4.78 0.44 -8.62; Si -4.78 0.44 8.62; Si -2.95 -1.37 -9.59; Si -2.95 -1.36 9.59; Ni -2.85 0.97 -9.74; Ni -2.85 0.97 9.74; Si -1.04 4.95 -9.59; Si -1.04 4.95 9.59; Si -1.14 -3.08 -10.35; Si -1.14 -3.08 10.35; Si 0.76 3.24 -10.35; Si 0.76 3.24 10.35; Ni 4.76 0.97 -9.74; Ni 4.76 0.97 9.74; Si 2.67 -3.08 -10.35; Si 2.67 -3.08 10.35; Si 0.29 -0.04 -11.68; Si -1.58 1.46 -11.68; Ni 0.74 -2.49 -11.68; Si 2.22 1.46 -11.68; Si -3.52 -0.04 -11.68; Ni -3.07 -2.49 -11.68; Ni -1.16 3.82 -11.68; Si 4.10 -0.04 -11.68; Si 0.32 -4.86 -11.68"}, "run_times": ["relaxations with the learned potential PET-MAD, which propose the guest's sites, 3 runs (96 to 126 atoms): 71 to 297 s each on 16 vCPUs (AMD EPYC).", "r²SCAN relaxation, 16 runs (96 to 126 atoms): 52 to 600 s each on 8 vCPUs (AMD EPYC, Intel Xeon).", "r²SCAN single point, with a search for lower electronic states, in the DFT code, 2 runs (96 atoms): 412 to 416 s each on 8 vCPUs (AMD EPYC).", "PBEsol stresses of the perfect crystal, for its lattice, in the DFT code (3 atoms): 6 s on 16 vCPUs (AMD EPYC).", "PBEsol single point, with a search for lower electronic states, in the DFT code, 4 runs (96 to 126 atoms): 155 to 369 s each on 8 vCPUs (AMD EPYC, Intel Xeon).", "RPBE stresses of the perfect crystal, for its lattice, in the DFT code (3 atoms): 6 s on 16 vCPUs (AMD EPYC).", "RPBE single point, with a search for lower electronic states, in the DFT code, 4 runs (96 to 126 atoms): 155 to 356 s each on 8 vCPUs (AMD EPYC).", "r²SCAN single point, with a search for lower electronic states, in the DFT code, 6 runs (126 atoms): 28 to 53 s each on one H200.", "r²SCAN relaxation, 2 runs (126 atoms): 10 to 11 s each on one H100.", "r²SCAN single point, with a search for lower electronic states, in the DFT code, 2 runs (126 atoms): 44 to 47 s each on one H100.", "r²SCAN single point, with a search for lower electronic states, in the DFT code (126 atoms): 1,201 s on 16 vCPUs (Intel Xeon).", "PBEsol single point, with a search for lower electronic states, in the DFT code, 2 runs (126 atoms): 20 to 24 s each on one H100.", "RPBE single point, with a search for lower electronic states, in the DFT code, 2 runs (126 atoms): 20 to 24 s each on one H100.", "PBEsol single point, with a search for lower electronic states, in the DFT code (126 atoms): 399 s on 16 vCPUs (Intel Xeon).", "RPBE single point, with a search for lower electronic states, in the DFT code (126 atoms): 356 s on 16 vCPUs (Intel Xeon)."]}